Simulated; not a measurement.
{"formula": "Nb3NiN", "space_group": "Cmcm", "property": "plasma frequency and Fermi velocity", "method": {"name": "r²SCAN", "program": "The DFT code and BoltzTraP2 26.3.1", "known_error": "In our tests on 28 metals, its plasma frequencies missed the measured ones by 13% in the median and were mostly too high, most of all in the magnets Fe and FeSn, at 1.7 and 2.6 times the measured."}, "notes": ["BoltzTraP2 interpolated the bands from 1745 irreducible k-points. The sums over the Fermi surface are at 300 K, without spin–orbit coupling. The plasma frequency is Drude's, unscreened. All electrons are taken to have one mean free path λ, which isn't calculated. Correlations that make electrons heavier are left out.", "These are the figures of the magnetic order that is given, and can change much with that order."], "caution": "The crystal's structure or ground state is in some doubt; see the notes after the results.", "values": {"plasma_frequency_eV": 3.41, "rms_fermi_velocity_1e5_m_per_s": 2.38, "resistivity_times_mean_free_path_1e-16_ohm_m2": 11.4, "lowest_plasma_frequency_eV": 2.89, "highest_plasma_frequency_eV": 3.82, "resistivity_times_mean_free_path_along_best_axis_1e-16_ohm_m2": 8.91, "resistivity_times_mean_free_path_along_worst_axis_1e-16_ohm_m2": 14.8, "spin_polarisation_of_current_percent": -1}, "structure": {"cell": {"a": 3.212, "b": 10.383, "c": 8.296}, "sites": [["Nb", "4c", 0, 0.0576, 0.25], ["Nb", "8f", 0, 0.3653, 0.0542], ["Ni", "4c", 0, 0.7475, 0.25], ["N", "4a", 0, 0, 0]], "relaxed_in": "r²SCAN", "starting_structure": "a calculated one from the Alexandria database"}, "ground_state": {"method": "r²SCAN", "program": "dft", "energy_above_hull_meV_per_atom": 93, "magnetic_order": "ferromagnetic", "kind_of_order_is_decided_in_this_method": false}, "notes_on_the_results": {"notes": ["The plasma frequency is 3.82 eV along a, 3.44 along b and 2.89 along c, with a root mean square of 3.41.", "The resistivity times λ is 8.91 × 10⁻¹⁶ Ω m² along a, 11.9 along b and 14.8 along c, with a harmonic mean of 11.4.", "The mean plasma frequency is 2.39 eV for the majority spin and 2.42 eV for the minority spin, which add in squares. In these sums the two spins have 0.53 and 0.55 states per eV and atom, with root-mean-square velocities of 2.39 and 2.37 × 10⁵ m/s. With one relaxation time, the current's spin polarisation is 1%, in favour of the minority spin.", "The remaining notes are on the crystal's structure and ground state.", "The magnetic order is undecided, since the lowest states are too close to rank with confidence. DFT often gives a metal weak moments that the real one lacks, so this one's may not be real."]}, "run_times": {"this_property": ["r²SCAN single point with band energies, 9 runs (10 atoms, 600 k-points, spin-polarised): from 20 s (bands at 264 k-points) to 58 s (bands at 684 k-points) on 16 vCPUs (Intel Xeon), summing to 5.1 min.", "BoltzTraP2, band interpolation and Boltzmann transport, 4 runs (10 atoms, 20 bands): from 4 s (114 irreducible k-points) to 18 s (1,745 irreducible k-points) on 4 vCPUs (AMD EPYC), summing to 33 s.", "Together these used 84 vCPU-minutes."]}}